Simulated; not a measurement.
{"formula": "HfZr2FeCu2Al3", "space_group": "Amm2", "property": "surface energy and work function", "of": {"face": "(0 1 1)", "terminations": ["Zr, with Cu at 0.42 Å beneath it as cut", "Hf, with Cu at 0.42 Å beneath it as cut"]}, "method": {"name": "r²SCAN on a slab", "program": "dft", "known_error": "In our r²SCAN tests on four faces of Fe and Ni, work functions were 0.25 to 1.0 eV too low, and Fe's mean surface energy matched measurement; other magnets' are untested."}, "notes": ["The slab was started in the crystal's magnetic order, and no other was tried at the face.", "The surface stress is rough: in our test on one face of a metal, it went from 0.8 to 1.9 N/m with the mesh and the thickness.", "The moments are sizes, for each element's outermost atoms, however deep those lie. Each is within a sphere whose radius is about 0.4 of its atom's shortest bond, so a change in that bond at the face changes the value by that alone.", "The cut breaks 11.4 Hf–Zr (3.36 to 3.38 Å), 7.6 Cu–Al (2.49 to 2.50 Å), 7.6 Hf–Al (3.05 Å), 7.6 Hf–Cu (2.80 Å), 7.6 Zr–Al (3.02 Å), 7.6 Zr–Cu (2.83 Å) and 3.8 Zr–Zr (3.39 Å) bonds per nm², for the two new faces together.", "The slab's two sides differ, so its energy and stress are their means, and any pair of numbers is in the order of the terminations.", "The slab is bare and stoichiometric. A learned potential (PET-OMat) chose its cut and starting positions, from which r²SCAN relaxed it, with its middle held. A reconstruction may have been missed, and no other thickness was tried.", "The values leave out spin–orbit coupling.", "The remaining notes are on the crystal's structure and ground state.", "r²SCAN puts the magnetic metals Cr, Fe and Co too low in energy beside many of their compounds, so one that has been made can seem unstable, most of all where that element is among its competing phases.", "A non-collinear magnetic order, of which none was calculated, may be lower.", "r²SCAN can give a metal moments that are too large, or that the real one lacks, and can choose the wrong order."], "structure": {"cell": {"a": 4.079, "b": 11.1, "c": 6.485}, "sites": [["Hf", "2a", 0, 0, 0], ["Zr", "4d", 0, 0.2054, 0.3839], ["Fe", "2a", 0, 0, 0.5971], ["Cu", "4e", 0.5, 0.1644, 0.0894], ["Al", "2b", 0.5, 0, 0.3497], ["Al", "4e", 0.5, 0.1216, 0.7113]], "relaxed_in": "r²SCAN", "starting_structure": "a calculated one from the Open Quantum Materials Database", "slab": {"atoms": 36, "thickness_A": 11.2, "surface_cell": {"a": 7.61, "b": 7.61, "gamma": 115.2}}}, "values": {"mean_surface_energy_J_per_m2": 2.01, "work_function_eV": [3.47, 3.59], "mean_tensile_surface_stress_averaged_over_directions_N_per_m": 1.2, "outer_atoms_move_out_from_slab_middle_A": [{"Zr": -0.21}, {"Hf": -0.23}], "moment_within_spheres_of_topmost_atoms_μB": [{"Fe": 1.1}, {"Fe": 0.91}], "their_moment_within_spheres_in_the_crystal_μB": [{"Fe": 1.7}, {"Fe": 1.7}]}, "ground_state": {"method": "r²SCAN", "program": "dft", "energy_above_hull_meV_per_atom": 64, "magnetic_order": "antiferromagnetic"}, "notes_on_the_results": {"notes": ["Another cut of this face gives 1.98 J/m², as the mean of its two sides."]}, "run_times": {"this_property": ["The learned potential PET-OMat, first guess at the structure, which DFT may not use (18 atoms): 8 s on 4 vCPUs (AMD EPYC).", "The learned potential PET-OMat, screening and relaxations of candidate slabs, 4 runs (at most 96 atoms): from 28 s (1 face) to 4.5 min (12 faces) on 16 vCPUs, summing to 8.3 min.", "r²SCAN relaxation in a fixed cell, 4 runs (spin-polarised, cell with vacuum): from 2.6 min (36 atoms, 25 k-points, 6 steps) to 18 min (54 atoms, 24 k-points, 6 steps) on 16 vCPUs (Intel Xeon), summing to 30 min.", "r²SCAN single point, 7 runs (spin-polarised): from 4.0 min (18 atoms, 768 k-points) to 7.3 min (18 atoms, 756 k-points) on 16 vCPUs (Intel Xeon), summing to 42 min.", "Together these used 22 vCPU-hours.", "These runs were for 4 cuts of its faces together."]}}